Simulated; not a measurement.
{"formula": "HfTi3O8", "space_group": "P-1", "property": "core-level shift in X-ray photoemission", "of": {"line": "O 1s", "reference": "IrO₂, in space group 136"}, "method": {"name": "r²SCAN without spin–orbit coupling, with a core electron taken out of one atom in a supercell of 96 atoms, and the valence electrons relaxed (ΔSCF). Our own script subtracts the reference crystal's result", "program": "VASP 6.6.1, with our DFT code and pydefect 0.10.1 for a charged supercell's images", "known_error": "In our tests on 16 lines of oxides with a gap, 11 shifts were 0.4 to 1.5 eV above the measured ones, by 1.1 on average, and the others, which were Ti's and those of the narrow-gap Bi₂O₂Se, were up to 0.8 below them."}, "notes": ["The hole leaves the supercell charged. The screening part includes a correction of +0.34 eV for its periodic images, with the electrons' permittivity of 5.8 to 6.5 that our DFT code gives in r²SCAN.", "Counted from the valence band's top, as the known error's measurements of such crystals are too, a shift tells as much of that top as of the atom's charge. Counted from the Fermi level, as most spectra are, the line would lie higher by up to that top's real distance from the conduction band. The top is r²SCAN's, whose error differs between kinds of state, so a small shift between two crystals with unlike tops may be the functional's.", "The sites of O are numbered as the structure lists them, and a value without a site is the mean over its atoms.", "A positive shift is a higher binding energy than the reference's. The initial-state part is from the level's depth in the ground state, and the screening part is positive where the hole is screened less well than in the reference. Satellites, vibrations and surfaces are left out.", "The level's depth is from the crystal's own cell, and the screening part from two runs of the supercell with the same settings, with the hole and without. There the hole's atom is a species of its own, and the others may have softer PAW files.", "The reference was calculated at its measured structure.", "The remaining notes are on the crystal's structure and ground state.", "The gap in r²SCAN is typically 20 to 30% too narrow, by our tests."], "structure": {"cell": {"a": 4.891, "b": 5.16, "c": 9.853, "alpha": 91.16, "beta": 90.99, "gamma": 99.23}, "sites": [["Hf", "2i", 0.2148, 0.2923, 0.228], ["Ti", "2i", 0.2172, 0.2761, 0.7245], ["Ti", "2i", 0.2349, 0.7904, 0.5234], ["Ti", "2i", 0.2372, 0.7901, 0.0265], ["O", "2i", 0.0377, 0.0412, 0.3764], ["O", "2i", 0.0461, 0.0427, 0.8702], ["O", "2i", 0.0598, 0.5562, 0.3781], ["O", "2i", 0.0687, 0.5327, 0.881], ["O", "2i", 0.4231, 0.6312, 0.6524], ["O", "2i", 0.4411, 0.1368, 0.5934], ["O", "2i", 0.4409, 0.6567, 0.1605], ["O", "2i", 0.4441, 0.1448, 0.0863]], "relaxed_in": "r²SCAN", "starting_structure": "an ordered model of a disordered alloy, made by putting other elements into a structure from the Materials Project or the Crystallography Open Database and relaxing it with the learned potential PET-OMat"}, "values": {"binding_energy_from_the_valence_band_top_eV": 527.85, "binding_energy_shift_eV": -2.15, "initial_state_part_eV": -3.25, "screening_part_eV": 1.1, "binding_energy_from_the_valence_band_top_by_site_eV": {"O1": 528.06, "O2": 527.95, "O3": 528.03, "O4": 527.78, "O5": 527.82, "O6": 527.76, "O7": 527.82, "O8": 527.6}, "binding_energy_shift_by_site_eV": {"O1": -1.94, "O2": -2.05, "O3": -1.97, "O4": -2.22, "O5": -2.18, "O6": -2.24, "O7": -2.18, "O8": -2.4}, "initial_state_part_by_site_eV": {"O1": -3.11, "O2": -3.15, "O3": -3.06, "O4": -3.33, "O5": -3.3, "O6": -3.2, "O7": -3.28, "O8": -3.56}, "screening_part_by_site_eV": {"O1": 1.17, "O2": 1.1, "O3": 1.09, "O4": 1.11, "O5": 1.12, "O6": 0.96, "O7": 1.1, "O8": 1.16}, "counted_from": "the valence band's top", "reference_counted_from": "the Fermi level"}, "ground_state": {"method": "r²SCAN", "program": "our DFT code", "energy_above_hull_meV_per_atom": 50, "magnetic_order": "none"}, "run_times": {"this_property": ["Our DFT code, r²SCAN DFPT permittivity and Born charges with their ground state (24 atoms, 80 k-points, further k-points of its own for the field's response): 34 s on 16 vCPUs (AMD EPYC).", "pydefect, image-charge correction: 1 s on 4 vCPUs (Intel Xeon).", "Its runs, timed or not, include those on its reference."]}}